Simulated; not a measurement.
{"formula": "V3Sb(PO4)4", "space_group": "Pm", "property": "effective masses", "method": {"name": "r²SCAN+U without spin–orbit coupling or phonons, as the bare bands' conductivity masses, averaged over each edge's carriers at 300 K", "program": "The DFT code and BoltzTraP2 26.3.1"}, "notes": ["A carrier's mass is the harmonic mean over directions.", "The distance to the next band is the least at one k-point, among the states within 0.1 eV of the edge.", "A density-of-states mass is that of one band with both spins which would hold as many carriers.", "The moments are held in their order, which a real crystal may have lost at 300 K. Another order, even of nearly the same energy, can halve or double a heavy mass.", "Values are capped at 50 mₑ. A heavier mass is only rough, and the interpolation's noise can make it far too light.", "These masses can depend strongly on the U, and with the same U two codes differed by a quarter in one of our tests. Real carriers in such a crystal may hop as small polarons, which are left out.", "Coordinates of k are in the reciprocal axes of the conventional cell.", "The remaining notes are on the crystal's structure and ground state.", "In our tests on oxides, the gap in r²SCAN with a U missed measured ones by 0.5 eV on average, and was about as often too wide as too narrow.", "r²SCAN+U can choose the wrong magnetic order, or give one to a crystal that really has none."], "caution": "Some of these results are doubtful; see the notes after them.", "values": {"electron_mass_mₑ": 6.4, "electron_masses_by_direction_mₑ": {"along b": 2.3, "along a": 48, "normal to the ab plane": "over 50"}, "electron_density_of_states_mass_mₑ": 5.1, "effective_density_of_conduction_states_at_300_K_per_cm3": 2.9e+20, "conduction_bottom_at": "zone-boundary point k = (0.5, 0, 0)", "distance_to_the_next_conduction_band_of_its_spin_eV": 0.02, "distance_to_the_conduction_bottom_of_the_other_spin_eV": 1.21, "hole_mass_mₑ": 11, "hole_masses_by_direction_mₑ": {"along a": 4.7, "along b": 16, "normal to the ab plane": "over 50"}, "hole_density_of_states_mass_mₑ": 6.6, "effective_density_of_valence_states_at_300_K_per_cm3": 4.2e+20, "valence_top_at": "near k = (0, 0.33, 0.33)", "distance_to_the_next_valence_band_of_its_spin_eV": 0.07, "distance_to_the_valence_top_of_the_other_spin_eV": 0.87}, "structure": {"cell": {"a": 4.932, "b": 5.811, "c": 10.442, "beta": 85.66}, "sites": [["V", "1a", 0, 0, 0], ["V", "1a", 0.4346, 0, 0.5299], ["V", "1b", 0.508, 0.5, 0.9619], ["Sb", "1b", 0.9578, 0.5, 0.4566], ["P", "1a", 0.5883, 0, 0.8315], ["P", "1a", 0.8806, 0, 0.3366], ["P", "1b", 0.0489, 0.5, 0.1178], ["P", "1b", 0.4065, 0.5, 0.659], ["O", "1a", 0.1632, 0, 0.3834], ["O", "1a", 0.2815, 0, 0.8608], ["O", "1a", 0.6608, 0, 0.6883], ["O", "1a", 0.8667, 0, 0.1926], ["O", "1b", 0.0998, 0.5, 0.2573], ["O", "1b", 0.3388, 0.5, 0.8015], ["O", "1b", 0.7122, 0.5, 0.6268], ["O", "1b", 0.7494, 0.5, 0.0975], ["O", "2c", 0.2048, 0.2952, 0.0476], ["O", "2c", 0.278, 0.2871, 0.5953], ["O", "2c", 0.7067, 0.2027, 0.4056], ["O", "2c", 0.7266, 0.2032, 0.9033]], "relaxed_in": "r²SCAN+U (U = 1 eV on V)", "starting_structure": "a calculated one from the Materials Project"}, "ground_state": {"method": "r²SCAN+U", "program": "dft", "energy_above_hull_meV_per_atom": 86, "magnetic_order": "ferromagnetic", "kind_of_order_is_decided_in_this_method": false}, "notes_on_the_results": {"notes": ["Electrons, whose edge lies at the zone-boundary point k = (0.5, 0, 0): 2.26 mₑ along b, 47.8 along a and 310 normal to the ab plane, with a harmonic mean of 6.43. Their density-of-states mass, that of one band with both spins which would hold as many carriers as all their valleys do, is 5.10 mₑ. At the edge's own wavevector, the next band of its spin lies 0.25 eV higher. Among the states within 0.1 eV of the edge, that vertical distance falls to about 0.02 eV. The other spin's edge lies about 1.21 eV higher.", "Holes, whose edge lies at a point near k = (0, 0.33, 0.33): 4.73 mₑ along a, 16.0 along b and 160 normal to the ab plane, with a harmonic mean of 10.7. Their density-of-states mass, that of one band with both spins which would hold as many carriers as all their valleys do, is 6.60 mₑ. At the edge's own wavevector, the next band of its spin lies 0.21 eV lower. Among the states within 0.1 eV of the edge, that vertical distance falls to about 0.07 eV. The other spin's edge lies about 0.87 eV lower.", "HSE06 puts the valence top at zone-boundary point k = (0.5, 0.5, 0), so the holes' masses may differ from these.", "The gap of these bands, 1.24 eV, is well under HSE06's, 2.81, but HSE06 can overstate the gaps of such compounds, so either may be the nearer.", "The remaining notes are on the crystal's structure and ground state.", "The magnetic order is undecided, since the lowest states are too close to rank with confidence."], "on_the_method": {"known_error": "We have no test on magnets or on bands as narrow as its electrons' and holes', whose masses depend strongly on the functional and the U, and whose real carriers often hop as small polarons."}}, "run_times": {"this_property": ["r²SCAN+U single point with band energies, 6 runs (24 atoms, 128 k-points, spin-polarised): from 30 s (bands at 1 k-point) to 3.1 min (bands at 320 k-points) on 16 vCPUs, summing to 8.7 min.", "BoltzTraP2, band interpolation and Boltzmann transport (24 atoms, 6 bands, 359 irreducible k-points): 6 s on 4 vCPUs (Intel Xeon).", "Together these used 2.3 vCPU-hours."]}}